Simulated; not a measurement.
{"film": "amorphous Ga–Zn oxide (Ga:Zn = 1:2)", "defect": "one added H", "method": "Plane-wave PAW DFT in VASP 6.6.1, with the potentials In_d, Ga_d_GW, Zn, O and H, at 450 eV, in a periodic amorphous cell of about 72 metal atoms, made self-consistent at the one k-point (¼, ¼, ¼). Each run begins with a rough one in PBEsol, which in a charged cell gives a BRMIX warning, as it starts from neutral atoms. Every run is a single point at a structure that r²SCAN relaxed in our DFT code, in a cell that a learned potential had quenched. A defect's structure is a minimum from a search about one site. It needn't be the lowest there, nor its charge the stable one. The cell has one defect for about 100 O, and a uniform background cancels any charge. Its O are matched to the perfect film's by the least movement, which also names any vacant site, and a distance from the defect is from the nearest of that site and its H. r²SCAN and LAK are meta-GGAs, and HSE06 is a screened hybrid. A quadrupole coupling, as NMR sees it, is C_Q = eQV_zz/h, where V_zz is the largest principal value in size of the electric field gradient at the nucleus, with the atoms at rest and no spin. η is that tensor's asymmetry, from 0 to 1, and near 1 the sign of C_Q means little. Q is 2.85783 for ²H, −25.58 for ¹⁷O, 772 for ¹¹⁵In, 107 for ⁷¹Ga and 122 for ⁶⁷Zn, in mb (Pyykkö, Mol. Phys. 116, 1328, 2018), the last good to 8%. The cores are frozen, so their polarisation is left out. The atoms described are any H, any hydroxyl's O, the nearest metal to any H on metal and, where electrons are trapped, the nearby metal or pair of metals whose spheres gain most s electrons in r²SCAN. Beside an H, those must also match the metals that hold the electrons in our DFT code. If that leaves no O or no metal, the most changed one is added, which is that within 4 Å whose 1s level the defect moves most, up or down. In, Ga and Zn count as bonded to O within 2.65, 2.35 and 2.5 Å, and to H within 2.45, 2.2 and 2.25, and H to O within 1.3.", "film's_making": "The film is modelled by 7 cubic, periodic and stoichiometric cells of 156 atoms, with no surface and no hydrogen of their own. A learned potential cooled each from a melt, at 30 K/ps from 1,900 to 700 K, at no pressure. Most compositions were cooled more slowly, but those like this one then tend to crystallise. 1 more of this film's cells was dropped for beginning to crystallise. r²SCAN relaxed the cells to zero pressure, though a cube keeps a shear stress of about 1 GPa, and aged them: it put a vacancy (neutral, and +2) or a proton at each O, or a hydride beside each metal atom, relaxed, undid that and relaxed again, and kept any form that was over 0.04 eV lower with no O–O or metal–metal bond. A wider search can still find lower ones. A sputtered or ALD film isn't made so, and its structure may differ.", "known_errors": "Against PySCF's r²SCAN with all electrons in 11 small molecules, the gradients at In, Ga and Zn were on average 10 to 12% too small with the usual potentials, and 2 to 4% with semicore ones, which free the next s and p shells. With either they were about 4% too small at O, and 3% too large at H. In four cells of amorphous InGaZnO₄, semicore potentials raised In's by 10%, Ga's by 9% and Zn's by 4%. No value here is corrected for that. In five defects' cells with the usual potentials, a cutoff of 600 eV or four k-points moved an element's in r²SCAN by under 1% on average. No larger cell was tried, and no second code has repeated a film.", "lab_check": "Against seven measured couplings of Zn, Ga and O in crystalline oxides and hydroxides, r²SCAN's median miss was 20%, which misses our bar of 15%, LAK's 20% and HSE06's 18%. r²SCAN's were 20 to 26% too small at three Ga, 43% at the one Zn, and up to 17% too large at three O. With semicore potentials, which we tried afterwards, its median miss was 18%. We found none at In or H, or in a film.", "series": "Quadrupole couplings: added H atoms in amorphous Ga–Zn oxide (Ga:Zn = 1:2)", "cell": {"name": "cell 2, site 108", "atoms_with_no_defect": "Ga24 Zn48 O84", "side_Å": 12.45, "film's_density_g/cm³": 5.14}, "charge": "+1", "hydrogen_is": "a hydroxyl", "atoms_within_4_Å_of_the_defect_or_described_below,_by_their_numbers_in_this_cell,_xyz_in_Å": "H 156: 0.00 0.00 0.00; O 88: -0.03 0.55 -0.81; O 91: 0.18 -0.38 1.96; Zn 34: 1.15 2.02 -0.18; Ga 8: -1.45 -0.20 -1.94; Ga 1: -1.64 -0.53 2.20; O 133: 2.51 0.81 0.95; O 97: 1.80 -2.15 0.45; O 124: -0.46 -1.66 -2.40; Zn 33: 1.32 -0.97 -2.50; O 82: -2.34 1.09 1.62; Zn 54: 1.30 1.07 2.63; Ga 9: 1.14 -1.94 2.19; O 121: 0.57 2.67 1.61; O 78: -2.27 -1.93 1.18; Ga 22: 3.14 -0.87 0.33; O 150: -3.05 -0.43 -1.14; O 108: 3.06 -0.60 -1.56; Zn 35: -3.33 1.19 -0.09; Zn 57: -1.24 2.67 2.21; O 86: -1.64 0.92 -3.38; O 118: -2.66 2.71 -1.22", "about_this_form": ["A wider search in r²SCAN has since found a lower form at this site and charge.", "The film doesn't go back once this defect is undone, so its changes include a lasting rearrangement."], "nuclei": [{"nucleus": "²H of atom 156", "is": "a hydroxyl's H", "neighbours_(and_how_many_O_each_metal_has)": "nearest O at 0.979 and 2.01 Å; its O has Ga at 1.97 Å (4 O), Zn at 1.98 Å (4 O)", "C_Q_MHz": {"r²SCAN": 0.257, "LAK": 0.256, "HSE06": 0.258}, "η": {"r²SCAN": 0.1, "LAK": 0.1, "HSE06": 0.1}}, {"nucleus": "¹⁷O of atom 88", "is": "a hydroxyl's O", "neighbours_(and_how_many_O_each_metal_has)": "Ga at 1.97 Å (4 O), Zn at 1.98 Å (4 O); H at 0.979 Å", "from_the_defect_Å": 0.98, "in_the_perfect_film": "Ga at 1.86 Å (4 O), Zn at 1.88 Å (4 O), Zn at 2.00 Å (4 O)", "moved_from_there_Å": 0.54, "in_the_perfect_film_in_r²SCAN": {"C_Q_MHz": 4.58, "η": 0.9}, "C_Q_MHz": {"r²SCAN": 6.63, "LAK": 6.5, "HSE06": 6.75}, "η": {"r²SCAN": 0.67, "LAK": 0.78, "HSE06": 0.65}}, {"nucleus": "⁷¹Ga of atom 9", "is": "the most changed metal within 4 Å", "neighbours": "O at 1.80, 1.85, 1.85 and 1.87 Å; nearest metal Ga at 2.93 Å", "from_the_defect_Å": 3.14, "in_the_perfect_film": "O at 1.80, 1.81, 1.84 and 1.90 Å; nearest metal Zn at 3.00 Å", "moved_from_there_Å": 0.11, "in_the_perfect_film_in_r²SCAN": {"C_Q_MHz": 13.9, "η": 0.93}, "C_Q_MHz": {"r²SCAN": 9.1, "LAK": 9.2, "HSE06": 9.8}, "η": {"r²SCAN": 0.93, "LAK": 0.92, "HSE06": 0.9}}], "other_atoms_within_4_Å": {"columns": "the atom (and its neighbours), its distance from the defect in Å, C_Q in MHz in the perfect film in r²SCAN, the same here in r²SCAN, LAK and HSE06, and η here in r²SCAN", "rows": ["O 91 (Ga2Zn) 2.01 5.37 3.82 3.53 3.97 0.22", "Zn 34 (4 O) 2.33 26.7 22.5 22.9 23.0 0.53", "Ga 8 (4 O) 2.43 -17.5 25.3 25.5 26.4 0.54", "Ga 1 (4 O) 2.80 7.6 7.3 7.3 7.6 0.52", "O 133 (Ga2Zn2) 2.80 -2.60 -2.64 -2.52 -2.74 0.73", "O 97 (Ga3) 2.84 4.72 4.68 4.38 4.82 0.21", "O 124 (GaZn2) 2.95 4.84 4.67 4.32 4.86 0.12", "Zn 33 (4 O) 2.99 -15.3 -27.7 -28.1 -28.8 0.90", "O 82 (GaZn3) 3.05 -3.20 -3.06 -2.97 -3.18 0.69", "Zn 54 (4 O) 3.13 22.2 -22.8 -23.1 -23.8 0.89", "O 121 (Zn4) 3.17 1.28 -1.52 -1.42 -1.57 0.83", "O 78 (GaZn3) 3.21 -3.37 -3.18 -3.05 -3.27 0.94", "Ga 22 (4 O) 3.27 -20.6 -20.3 -20.4 -21.3 0.51", "O 150 (GaZn2) 3.28 5.29 5.28 4.92 5.43 0.24", "O 108 (Ga2Zn2) 3.49 3.37 3.86 3.65 4.00 0.71", "Zn 35 (4 O) 3.54 -5.9 -4.9 -4.9 -5.1 0.78", "Zn 57 (4 O) 3.69 -16.6 -16.6 -16.9 -17.4 0.73", "O 86 (GaZn3) 3.86 1.31 -1.80 -1.66 -1.94 0.57", "O 118 (GaZn2) 3.99 5.03 5.06 4.73 5.22 0.36"]}, "run_times": ["r²SCAN ground state, with core levels and field gradients, in VASP, 2 runs (156 to 157 atoms): 432 to 499 s each on 16 vCPUs (AMD EPYC, Intel Xeon).", "LAK ground state, with core levels and field gradients, in VASP (157 atoms): 701 s on 16 vCPUs (AMD EPYC).", "HSE06 ground state, with core levels and field gradients, in VASP (157 atoms): 2,697 s on 16 vCPUs (Intel Xeon)."]}